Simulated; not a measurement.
{"formula": "Cs2BeSiS4", "space_group": "Fddd", "property": "orbital make-up of the electronic states", "method": {"name": "r²SCAN+rVV10, with Löwdin's projections of the states", "program": "our DFT code", "known_error": "In our tests on 61 crystals, our DFT code and VASP agreed within 0.05 eV on a centre and 1 point on a share nine times in ten, but another choice of orbitals often changes a share by 10 to 60% of itself, and typically moves a centre by 0.1 eV, or by 0.3 for an early metal's d and 0.7 for a metal's p."}, "notes": ["Our DFT code projects the states on free atoms' orbitals, made orthogonal by Löwdin's method, and our own script averages over energy, so counts and shares are approximate.", "A shell's centre is the mean energy of the middle 80% of its filled states, over all its element's atoms, and its marks are the means around their 10% and 90% points. Its count includes its share of the bonds, so a formally empty shell has one too.", "Energies are from the valence-band top, and states are counted down to −17 eV. A shell may have gaps between its marks, so its centre is a mean and needn't be a level. Weight in a distant band can pull a mark far out, and the centre too.", "The shares of the highest filled and the lowest empty state are means over any states that are degenerate with them. Those within 0.3 eV can differ, since a flatter band nearby can outweigh that state.", "The empty d shell of Cs isn't projected on, so the other atoms' shares take in part of that weight.", "These states are calculated without spin–orbit coupling, which would split Cs 5p.", "The remaining notes are on the crystal's structure and ground state.", "The gap in r²SCAN+rVV10 is typically 20 to 30% too narrow, by our tests."], "caution": "Some of these results are doubtful; see the notes after them.", "structure": {"origin_choice": 2, "cell": {"a": 5.476, "b": 13.379, "c": 24.39}, "sites": [["Cs", "16g", 0.125, 0.125, 0.3013], ["Be", "8a", 0.125, 0.125, 0.125], ["Si", "8b", 0.125, 0.125, 0.625], ["S", "32h", 0.1236, 0.2891, 0.8277]], "relaxed_in": "r²SCAN+rVV10", "starting_structure": "a calculated one from the Alexandria database"}, "values": {"filled_shells": {"Cs 5p": {"electrons_per_atom": 6.0, "centre_eV": -7.71, "lower_mark_eV": -8.0, "upper_mark_eV": -7.3}, "Si 3p": {"electrons_per_atom": 2.2, "centre_eV": null, "lower_mark_eV": null, "upper_mark_eV": -3.0}, "S 3p": {"electrons_per_atom": 4.8, "centre_eV": -1.96, "lower_mark_eV": -4.7, "upper_mark_eV": -0.4}}, "shares_within_0.3_eV_of_the_valence_band_top_percent": {"S 3p": 98, "the rest": 2}, "shares_within_0.3_eV_of_the_conduction_band_bottom_percent": {"S 3p": 21, "Si 3p": 2, "the rest": 77}, "shares_of_the_highest_filled_state_percent": {"S 3p": 99, "the rest": 1}, "shares_of_the_lowest_empty_state_percent": {"S 3p": 18, "Si 3p": 2, "the rest": 80}}, "ground_state": {"method": "r²SCAN+rVV10", "program": "our DFT code", "energy_above_hull_meV_per_atom": 8, "magnetic_order": "none"}, "notes_on_the_results": {"notes": ["Part of Si 3p lies far down, among the s bands, which pull its lower mark down to −12.3 eV, and can pull its centre too, which comes out at −6.51 eV, so neither is given as a value.", "The highest energy at which Cs 5p holds most of the states is −7.44 eV, and the next band begins 1.05 eV above that.", "The rest of the states lies in shells that aren't named, such as most elements' outer s, or in no orbital, as between the atoms. At the conduction-band bottom it is so large that the named shells are a poor description. Most metals' empty p shells aren't projected on, so their neighbours' counts and shares take in part of that weight.", "The remaining notes are on the crystal's structure and ground state.", "The crystal lies 8 meV per atom above another structure of this formula, one from our own calculations in space group Fddd too but with its atoms arranged differently."]}, "run_times": {"this_property": ["Our DFT code, r²SCAN+rVV10 single point with density of states (16 atoms, 5×5×5 k-mesh, 11×11×11 k-mesh for the density of states): 64 s on 16 vCPUs (Intel Xeon)."]}}